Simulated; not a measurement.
{"formula": "PdF2", "space_group": "P2_1/c", "property": "magnetic ground state among collinear orders", "method": {"name": "r²SCAN", "program": "dft", "known_error": "On insulators without a U in our tests, it told rightly whether a magnet has a net moment or is an antiferromagnet in 124 of 135, missed measured ordered moments by 0.4 μB on average, and gave an order to 9 of 22 that really have none. Its competing phases and elements may have used any of our builds. Put on one zero, their energies agreed within 0.13 meV per atom in nine of ten, but about one magnetic run in fifty ended in another state."}, "caution": "Some of these results are doubtful; see the notes after them.", "structure": {"cell": {"a": 4.305, "b": 8.613, "c": 5.325, "beta": 113.16}, "sites": [["Pd", "4e", 0.2626, 0.13, -0.0116], ["F", "4e", -0.0313, 0.7053, 0.278], ["F", "4e", 0.4917, 0.043, 0.7579]], "relaxed_in": "r²SCAN", "starting_structure": "a calculated one from the Open Quantum Materials Database"}, "values": {"magnetic_order": "none", "kind_of_order_is_decided_in_this_method": true, "net_moment_μB_per_formula_unit": 0.0}, "ground_state": {"method": "r²SCAN", "program": "dft", "energy_above_hull_meV_per_atom": 113}, "notes_on_the_results": {"notes": ["The crystal's relaxation moved far from the starting structure.", "The crystal lies 113 meV per atom above another structure of this formula, a measured one (COD 1008246) in space group Pa-3.", "Another structure of this formula, a measured one (COD 2310524) in space group P4_2/mnm, lies 111 meV per atom below the crystal.", "No moments survive from a start with parallel spins.", "In our tests on compounds of Rh, Ir, Pd, Pt or Au with oxygen or a halogen, so narrow a gap in r²SCAN was typically 45 to 65% narrower than HSE06's, which may itself be too wide."]}}